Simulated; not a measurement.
{"material": "CuPd(110) on PdCoO₂(01−12) (delafossite structure)", "family": "metal films on metallic oxides", "design": {"metal": "CuPd(110)", "substrate": "PdCoO2(01-12)"}, "interface": "CuPd(110) on PdCoO₂(01−12) (delafossite structure)", "metal_structure": "caesium chloride", "model": "A clean film on a clean face, at 0 K. It is strained to a common cell with at least six of its atoms to a layer, and never to a smaller one or a multiple of that, even where the two lattices match, so it usually meets the face at many different sites. The work of adhesion is the work to part them, or twice the metal's surface energy if that is less. The contact angle follows from it by the Young–Dupré equation.", "method": "r²SCAN+rVV10 with PAW at 450 eV, in the DFT code. The learned potential PET-MAD searched for the face's reconstruction and the film's placing, and DFT relaxed the lowest that it found, with the ceramic's lower half held and the film's outer layers rigid. There is no dipole correction. Each material's crystal and surface energy, and an insulator's band edges, were calculated once beforehand, and aren't among this design's timed runs.", "check_against_measurements": {"summary": "No measurement of wetting was found for these crystals, so the values are unchecked. On insulating oxides and halides, the same method's changes were 0.73 J/m² off, against 0.84 for predicting none.", "properties": {}}, "known_limit": "There is no Hubbard U, and no spin unless the metal is a magnet, so the oxide's metal ions at the cut face may be poorly described.", "warnings": ["The film is perfectly ordered, and none of its elements is let gather at a face. Its contact angle is only formal."], "work_of_adhesion_J_per_m2": 2.18, "work_to_part_J_per_m2": 2.18, "work_to_part_before_sides_relax_J_per_m2": 2.36, "work_to_part_by_PET_MAD_J_per_m2": 1.71, "contact_angle_degrees": 83, "metal_surface_energy_J_per_m2": 1.95, "ceramic_surface_energy_mean_of_both_faces_J_per_m2": 1.72, "first_layer_above_highest_ceramic_atom_angstrom": 1.82, "first_layer_to_nearest_ceramic_atom": {"Cu–O": {"least_angstrom": 1.94, "mean_angstrom": 2.42}, "Cu–Co": {"least_angstrom": 2.8, "mean_angstrom": 2.88}, "Cu–Pd": {"least_angstrom": 2.81, "mean_angstrom": 2.84}, "Pd–O": {"least_angstrom": 2.17, "mean_angstrom": 2.69}, "Pd–Co": {"least_angstrom": 2.45, "mean_angstrom": 3.27}, "Pd–Pd": {"least_angstrom": 2.59, "mean_angstrom": 3.32}}, "in_the_top_angstrom_of_a_cell_of_the_bare_face": "2 O, 1 Co and 1 Pd", "area_angstrom2": 51.7, "film_principal_strains": [0.0328, 0.0062], "angle_as_laid_between_film_shortest_in_plane_bond_and_face_shortest_repeat_degrees": 36.0, "k_mesh": [4, 3, 1], "crystals": ["PdCoO₂ is indexed in R-3m, with a = 2.814 Å, c = 17.721 Å, as DFT relaxed it. It started from the Materials Project's entry mp-18919, which PET-MAD relaxed first.", "CuPd is indexed in Pm-3m, with a = 2.966 Å, as DFT relaxed it. It started from the Crystallography Open Database's entry 9008813, which PET-MAD relaxed first."], "structure_relaxed_by_PET_MAD": {"cell_angstrom": [[0.0, 6.126, 0.0], [-8.441, 0.0, 0.0], [0.0, 0.0, 27.208]], "elements": ["O", "O", "O", "Co", "Co", "Co", "Pd", "Pd", "Pd", "O", "O", "O", "O", "O", "O", "Co", "Co", "Co", "Pd", "Pd", "Pd", "O", "O", "O", "O", "O", "O", "Co", "Co", "Co", "Pd", "Pd", "Pd", "O", "O", "O", "O", "O", "O", "Co", "Co", "Co", "Pd", "Pd", "Pd", "O", "O", "O", "Pd", "Pd", "Pd", "Pd", "Cu", "Cu", "Cu", "Cu", "Pd", "Pd", "Pd", "Pd", "Cu", "Cu", "Cu", "Cu", "Pd", "Pd", "Pd", "Pd", "Cu", "Cu", "Cu", "Cu", "Pd", "Pd", "Pd", "Pd", "Cu", "Cu", "Cu", "Cu"], "positions_angstrom": [[-5.628, 3.186, 5.5], [-2.814, 3.186, 5.5], [-0.0, 3.186, 5.5], [-4.221, 4.24, 6.032], [-1.407, 4.24, 6.032], [-7.035, 4.24, 6.032], [-5.628, 1.305, 6.061], [-2.814, 1.305, 6.061], [-0.001, 1.305, 6.061], [-5.628, 5.458, 6.496], [-2.814, 5.458, 6.496], [-0.0, 5.458, 6.496], [-4.221, 3.857, 7.834], [-1.407, 3.857, 7.834], [-7.034, 3.857, 7.834], [-5.628, 5.002, 8.335], [-2.814, 5.002, 8.335], [-0.0, 5.002, 8.335], [-4.221, 1.936, 8.358], [-1.407, 1.936, 8.358], [-7.035, 1.936, 8.358], [-4.221, 0.016, 8.875], [-1.407, 0.016, 8.875], [-7.034, 0.016, 8.875], [-5.628, 4.529, 10.176], [-2.82, 4.524, 10.174], [0.004, 4.524, 10.174], [-4.229, 5.663, 10.718], [-1.409, 5.658, 10.707], [-7.031, 5.663, 10.718], [-5.627, 2.606, 10.713], [-2.826, 2.598, 10.7], [0.01, 2.596, 10.698], [-5.629, 0.684, 11.25], [-2.823, 0.669, 11.239], [0.004, 0.668, 11.242], [-4.241, 5.206, 12.576], [-1.411, 5.167, 12.533], [-7.019, 5.204, 12.573], [-5.632, 0.247, 13.111], [-2.806, 0.208, 13.078], [-0.016, 0.204, 13.079], [-4.202, 3.275, 13.092], [-1.405, 3.229, 12.987], [-7.054, 3.272, 13.078], [-4.186, 1.34, 13.622], [-1.411, 1.307, 13.544], [-7.083, 1.339, 13.629], [-9.889, 6.373, 15.439], [-14.169, 6.161, 15.592], [-9.952, 3.245, 15.591], [-14.104, 3.432, 15.466], [-11.938, 4.804, 15.34], [-7.89, 4.726, 15.34], [-12.163, 7.856, 15.473], [-7.661, 7.936, 15.453], [-12.084, 6.3, 17.522], [-7.827, 6.313, 17.502], [-12.042, 3.263, 17.52], [-7.871, 3.254, 17.53], [-9.953, 4.852, 17.52], [-14.185, 4.733, 17.631], [-9.965, 7.805, 17.58], [-14.174, 7.9, 17.5], [-9.962, 6.314, 19.611], [-14.182, 6.314, 19.611], [-9.962, 3.251, 19.611], [-14.182, 3.251, 19.611], [-12.072, 4.782, 19.611], [-7.851, 4.782, 19.611], [-12.072, 7.846, 19.611], [-7.851, 7.846, 19.611], [-12.072, 6.314, 21.708], [-7.851, 6.314, 21.708], [-12.072, 3.251, 21.708], [-7.851, 3.251, 21.708], [-9.962, 4.782, 21.708], [-14.182, 4.782, 21.708], [-9.962, 7.846, 21.708], [-14.182, 7.846, 21.708]]}, "structure_relaxed_by_DFT": {"cell_angstrom": [[0.0, 6.126, 0.0], [-8.441, 0.0, 0.0], [0.0, 0.0, 27.208]], "elements": ["O", "O", "O", "Co", "Co", "Co", "Pd", "Pd", "Pd", "O", "O", "O", "O", "O", "O", "Co", "Co", "Co", "Pd", "Pd", "Pd", "O", "O", "O", "O", "O", "O", "Co", "Co", "Co", "Pd", "Pd", "Pd", "O", "O", "O", "O", "O", "O", "Co", "Co", "Co", "Pd", "Pd", "Pd", "O", "O", "O", "Pd", "Pd", "Pd", "Pd", "Cu", "Cu", "Cu", "Cu", "Pd", "Pd", "Pd", "Pd", "Cu", "Cu", "Cu", "Cu", "Pd", "Pd", "Pd", "Pd", "Cu", "Cu", "Cu", "Cu", "Pd", "Pd", "Pd", "Pd", "Cu", "Cu", "Cu", "Cu"], "positions_angstrom": [[-5.628, 3.186, 5.5], [-2.814, 3.186, 5.5], [-0.0, 3.186, 5.5], [-4.221, 4.24, 6.032], [-1.407, 4.24, 6.032], [-7.035, 4.24, 6.032], [-5.628, 1.305, 6.061], [-2.814, 1.305, 6.061], [-0.001, 1.305, 6.061], [-5.628, 5.458, 6.496], [-2.814, 5.458, 6.496], [-0.0, 5.458, 6.496], [-4.221, 3.857, 7.834], [-1.407, 3.857, 7.834], [-7.034, 3.857, 7.834], [-5.628, 5.002, 8.335], [-2.814, 5.002, 8.335], [-0.0, 5.002, 8.335], [-4.221, 1.936, 8.358], [-1.407, 1.936, 8.358], [-7.035, 1.936, 8.358], [-4.221, 0.016, 8.875], [-1.407, 0.016, 8.875], [-7.034, 0.016, 8.875], [-5.632, 4.524, 10.175], [-2.823, 4.519, 10.172], [-0.001, 4.518, 10.172], [-4.231, 5.663, 10.709], [-1.412, 5.658, 10.699], [-7.035, 5.663, 10.709], [-5.633, 2.603, 10.703], [-2.831, 2.593, 10.688], [0.005, 2.592, 10.687], [-5.634, 0.685, 11.219], [-2.826, 0.672, 11.222], [-0.001, 0.672, 11.225], [-4.248, 5.2, 12.545], [-1.419, 5.164, 12.507], [-7.03, 5.198, 12.544], [-5.64, 0.241, 13.075], [-2.813, 0.198, 13.056], [-0.024, 0.193, 13.06], [-4.218, 3.267, 13.037], [-1.416, 3.211, 12.94], [-7.065, 3.263, 13.032], [-4.195, 1.344, 13.578], [-1.419, 1.296, 13.534], [-7.089, 1.341, 13.589], [-9.907, 6.35, 15.416], [-14.152, 6.144, 15.518], [-9.935, 3.243, 15.53], [-14.123, 3.4, 15.422], [-11.957, 4.763, 15.305], [-7.883, 4.728, 15.286], [-12.161, 7.852, 15.416], [-7.667, 7.883, 15.409], [-12.036, 6.3, 17.443], [-7.824, 6.295, 17.434], [-12.038, 3.24, 17.448], [-7.823, 3.248, 17.447], [-9.932, 4.81, 17.468], [-14.147, 4.747, 17.558], [-9.927, 7.826, 17.512], [-14.152, 7.859, 17.437], [-9.955, 6.309, 19.514], [-14.176, 6.309, 19.514], [-9.955, 3.246, 19.514], [-14.176, 3.246, 19.514], [-12.065, 4.777, 19.514], [-7.845, 4.777, 19.514], [-12.065, 7.84, 19.514], [-7.845, 7.84, 19.514], [-12.065, 6.309, 21.611], [-7.845, 6.309, 21.611], [-12.065, 3.246, 21.611], [-7.845, 3.246, 21.611], [-9.955, 4.777, 21.611], [-14.176, 4.777, 21.611], [-9.955, 7.84, 21.611], [-14.176, 7.84, 21.611]]}, "run_times": ["search of a film's placings with PET-MAD (80 atoms): 51 s on 16 vCPUs (AMD EPYC).", "r²SCAN+rVV10 relaxation of a slab, 5 runs (32 to 80 atoms): 32 to 165 s each on 16 vCPUs (AMD EPYC, Intel Xeon)."]}